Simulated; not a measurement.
{"formula": "YPuBr5", "space_group": "P2_1/m", "property": "orbital make-up of the electronic states", "method": {"name": "r²SCAN+rVV10, with Löwdin's projections of the states", "program": "our DFT code", "known_error": "In our tests on 61 crystals, our DFT code and VASP agreed within 0.05 eV on a centre and 1 point on a share nine times in ten, but another choice of orbitals often changes a share by 10 to 60% of itself, and typically moves a centre by 0.1 eV, or by 0.3 for an early metal's d and 0.7 for a metal's p."}, "notes": ["Our DFT code projects the states on free atoms' orbitals, made orthogonal by Löwdin's method, and our own script averages over energy, so counts and shares are approximate.", "A shell's centre is the mean energy of the middle 80% of its filled states, over all its element's atoms, and its marks are the means around their 10% and 90% points. Its count includes its share of the bonds, so a formally empty shell has one too.", "Energies are from the Fermi level, and states are counted down to −12 eV, or −17 for Y 4d, Pu 6d and Br 4p. A shell may have gaps between its marks, so its centre is a mean and needn't be a level. Weight in a distant band can pull a mark far out, and the centre too.", "In reality the 5f states of Pu are much changed by spin–orbit coupling and by correlation, which are left out, so their figures are only a rough guide.", "Densities of states are of both spins, and are converged to about 5%, except beside narrow peaks and in dips. Those at the Fermi level are averaged over about 0.1 eV, so beside a steep edge they take in its tail.", "The rest of the states lies in shells that aren't named, such as most elements' outer s, or in no orbital, as between the atoms. Most metals' empty p shells aren't projected on, so their neighbours' counts and shares take in part of that weight.", "The d shells of Y and Pu are wide enough to take in part of the neighbours' states, so their weight in the filled states and at the Fermi level can be too high.", "These states are calculated without spin–orbit coupling, which would split Br 4p.", "The remaining notes are on the crystal's structure and ground state.", "A partly filled 5f shell has several states in r²SCAN, and a calculation can end in one that is up to 0.1 eV per atom above the lowest, with another gap and another ranking of the magnetic orders. In our tests, r²SCAN's volumes for metals with moments on plutonium ran from 6% too small to 10% too large.", "The ground state's moments on plutonium are the spins alone, without the orbital moments that spin–orbit coupling brings. The real moments on plutonium, and their order, may be quite different, and in many such metals they vanish.", "DFT can miss strong correlation in the 5f bands of plutonium, so the real states at the Fermi level may be quite different.", "The ground state's two gaps alone don't show whether spin–orbit coupling has inverted the bands.", "Without a U, r²SCAN+rVV10 can turn an insulating oxide or halide with moments into a metal.", "r²SCAN+rVV10 can give a metal moments that are too large, or that the real one lacks, and can choose the wrong order."], "caution": "The crystal's structure or ground state is in some doubt; see the notes after the results.", "values": {"filled_shells": {"Y 4d": {"electrons_per_atom": 1.7, "centre_eV": null, "lower_mark_eV": null, "upper_mark_eV": -1.1}, "Pu 6d": {"electrons_per_atom": 1.7, "centre_eV": null, "lower_mark_eV": null, "upper_mark_eV": -2.2}, "Pu 5f": {"electrons_per_atom": 5.7, "centre_eV": -0.8, "lower_mark_eV": -1.7, "upper_mark_eV": -0.3}, "Br 4p": {"electrons_per_atom": 5.3, "centre_eV": -4.84, "lower_mark_eV": -6.2, "upper_mark_eV": -3.7}}, "states_at_the_fermi_level_per_eV_per_atom": 0.13, "mean_states_per_eV_per_atom_in_ranges_from_the_fermi_level": {"−1.5 to 0 eV": 0.57, "−0.3 to 0 eV": 0.28, "0 to 0.3 eV": 0.21, "0 to 1.5 eV": 0.31}, "shares_at_the_fermi_level_percent": {"Pu 5f": 66, "Y 4d": 17, "Pu 6d": 9, "Br 4p": 6, "the rest": 2}, "states_at_the_fermi_level_per_eV_per_atom_of_its_element": {"Y 4d": 0.15, "Pu 6d": 0.077, "Pu 5f": 0.59, "Br 4p": 0.011}}, "structure": {"cell": {"a": 7.777, "b": 4.053, "c": 13.26, "beta": 89.22}, "sites": [["Y", "2e", 0.079, 0.25, 0.1549], ["Pu", "2e", 0.5692, 0.25, 0.6562], ["Br", "2e", 0.1557, 0.25, 0.7838], ["Br", "2e", 0.1417, 0.25, 0.3671], ["Br", "2e", 0.4462, 0.25, 0.1737], ["Br", "2e", 0.6681, 0.25, 0.4313], ["Br", "2e", 0.8114, 0.25, 0.9875]], "relaxed_in": "r²SCAN+rVV10", "starting_structure": "a calculated one from the Alexandria database"}, "ground_state": {"method": "r²SCAN+rVV10", "program": "our DFT code", "energy_above_hull_meV_per_atom": 0, "magnetic_order": "ferromagnetic", "kind_of_order_is_decided_in_this_method": false}, "notes_on_the_results": {"notes": ["Part of Y 4d lies far down, among the s bands, which pull its lower mark down to −11.1 eV, and can pull its centre too, which comes out at −4.99 eV, so neither is given as a value.", "Part of Pu 6d lies far down, among the s bands, which pull its lower mark down to −16.8 eV, and can pull its centre too, which comes out at −6.63 eV, so neither is given as a value.", "Within 1.5 eV of the Fermi level the density of states, per eV and atom and averaged over about 0.1 eV, is highest (1.38) at −1.00 eV. It stays above half of that from −1.23 to −0.93 eV. Unaveraged, it is under 0.002, as in a gap or a very light band, from about −3.29 to −1.24 eV.", "The remaining notes are on the crystal's structure and ground state.", "The crystal's strongest bonds, judged by their lengths, formed layers before its relaxation, and now form a three-dimensional network.", "The magnetic order is undecided, since the lowest states are too close to rank with confidence."]}, "run_times": {"this_property": ["Our DFT code, r²SCAN+rVV10 single point with density of states (14 atoms, 135 k-points, 720-point k-mesh for the density of states, spin-polarised): 4.2 min on 16 vCPUs (Intel Xeon)."]}}